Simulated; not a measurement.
{"material": "amorphous As₃₁Sb₁₅Se₅₄", "family": "chalcogenide glasses", "design": {"Ge": 0, "As": 31, "Sb": 15, "Si": 0, "Ga": 0, "chalcogens": {"Se": 100}}, "nominal_atomic_percent": {"As": 31, "Sb": 15, "Se": 54.0}, "method": "One small cell of this glass, which a learned potential quenched from the melt. r²SCAN-D3 in the DFT code relaxed the atoms without spin, in a cell whose volume the potential had set, and HSE06 was run on the result. A gap lies between a cell's highest filled and lowest empty levels at Γ. The gap without tail states leaves about four orbitals per hundred atoms out of each band. The formation energy is from the elements' crystals, with no correction. The quench is many orders of magnitude faster than any real melt's, and the glass has no hydrogen or pores, so a deposited film may be denser or lighter. This composition may crystallise or unmix when it is really melted. In tests r²SCAN-D3 lowered the potential's resting cells by 20 to 75 meV/atom, so the potential's structures are approximate. No glass with Sb and without Ge was compared with measurements. In such selenides this potential has given Sb four Se at 2.72 Å, where measured Ge–Ga–Sb–Se glasses have three at 2.58 Å, so this network may be its artefact.", "check_against_measurements": "None of these values has been checked against measurements.", "atoms_in_the_cell": {"As": 24, "Sb": 12, "Se": 42}, "shows_crystalline_order": false, "formation_energy_ev_per_atom": -0.067, "r2scan_gap_ev": 0.927, "r2scan_gap_without_tail_states_ev": 1.562, "hse06_gap_ev": 1.31, "hse06_gap_without_tail_states_ev": 1.975, "relaxation": {"converged": true, "steps": 21, "energy_change_ev": -2.107, "largest_force_left_ev_per_angstrom": 0.054}, "structure_from_the_learned_potential": {"cubic_cell_side_angstrom": 13.342, "positions_angstrom": {"As": [[3.093, 11.421, 4.862], [9.091, 2.676, 6.353], [0.982, 1.258, 5.514], [11.168, 11.048, 3.055], [10.026, 9.502, 1.459], [6.68, 11.254, 7.374], [1.207, 9.107, 6.623], [10.53, 12.767, 12.146], [11.797, 4.56, 12.298], [3.593, 12.786, 0.907], [3.99, 13.262, 7.779], [2.068, 6.516, 6.366], [11.555, 2.561, 3.745], [9.306, 2.186, 2.668], [4.444, 10.41, 0.985], [7.795, 13.271, 10.446], [8.304, 10.833, 10.11], [4.238, 3.919, 11.524], [7.928, 6.16, 6.066], [7.538, 11.68, 2.083], [4.5, 9.828, 3.424], [10.526, 4.309, 5.193], [3.275, 2.288, 8.077], [10.574, 5.505, 8.601]], "Sb": [[3.102, 3.634, 3.385], [0.726, 11.089, 0.46], [12.15, 10.498, 9.22], [1.268, 5.11, 9.659], [12.997, 7.831, 11.654], [12.164, 7.67, 4.202], [6.593, 6.533, 10.48], [6.648, 1.614, 0.244], [0.515, 1.841, 13.107], [9.487, 4.744, 1.706], [4.271, 6.795, 4.763], [7.002, 7.541, 0.63]], "Se": [[12.964, 3.984, 1.003], [6.1, 10.159, 9.437], [11.837, 7.904, 1.606], [0.991, 1.52, 7.91], [1.69, 12.601, 2.396], [3.465, 9.983, 6.801], [1.022, 3.63, 4.973], [6.56, 3.931, 10.967], [11.908, 0.275, 0.644], [9.332, 12.531, 3.483], [11.925, 0.771, 5.279], [2.832, 6.024, 2.536], [12.05, 4.428, 7.005], [12.626, 2.726, 10.954], [2.466, 9.119, 0.697], [4.447, 0.006, 5.417], [6.447, 0.26, 8.209], [9.052, 11.062, 7.829], [3.347, 1.927, 10.449], [6.1, 0.247, 2.466], [2.265, 12.478, 12.216], [4.772, 4.297, 5.24], [4.251, 2.709, 0.287], [1.681, 6.238, 11.946], [6.775, 10.274, 3.925], [8.617, 7.203, 11.952], [0.954, 9.743, 10.505], [6.941, 5.164, 1.678], [6.082, 12.9, 12.059], [7.695, 2.608, 4.398], [7.737, 4.262, 7.583], [9.634, 3.613, 12.73], [6.097, 7.497, 6.782], [3.119, 6.576, 8.464], [0.983, 9.17, 4.241], [12.594, 6.87, 9.187], [0.041, 11.341, 7.122], [9.709, 7.321, 7.306], [10.592, 9.609, 4.889], [12.048, 12.907, 10.264], [10.715, 10.358, 12.598], [4.972, 7.164, 12.416]]}}, "structure_relaxed_by_dft": {"cubic_cell_side_angstrom": 13.342, "positions_angstrom": {"As": [[2.905, 11.438, 4.781], [9.412, 2.656, 6.374], [0.857, 0.699, 5.524], [11.195, 10.821, 3.164], [10.131, 9.333, 1.487], [6.628, 11.464, 7.252], [1.467, 8.732, 6.672], [10.257, 12.844, 12.549], [11.72, 4.467, 12.3], [3.414, 12.974, 0.801], [3.775, 0.111, 7.78], [2.48, 6.456, 6.659], [11.707, 2.397, 3.717], [9.446, 2.051, 2.689], [4.44, 10.678, 0.913], [7.673, 0.497, 10.041], [8.429, 11.439, 9.868], [4.098, 3.952, 11.331], [8.308, 6.6, 6.251], [7.649, 11.811, 2.096], [4.418, 10.033, 3.28], [10.597, 4.245, 4.954], [2.949, 2.395, 8.075], [10.609, 5.4, 8.565]], "Sb": [[3.313, 3.303, 3.608], [0.585, 10.962, 0.323], [11.847, 10.501, 9.431], [1.671, 5.396, 9.792], [12.64, 7.637, 11.554], [12.4, 7.387, 3.97], [6.627, 6.6, 10.334], [6.59, 1.84, 13.312], [0.472, 1.822, 0.005], [9.486, 4.567, 1.602], [4.395, 6.626, 4.771], [7.014, 7.38, 0.53]], "Se": [[12.774, 4.073, 1.078], [6.23, 10.515, 9.413], [12.24, 8.052, 1.413], [1.161, 0.657, 7.999], [1.613, 12.705, 2.333], [3.554, 10.009, 6.68], [1.208, 3.027, 5.207], [6.288, 3.921, 10.404], [11.95, 0.085, 0.807], [9.414, 12.338, 3.708], [11.766, 0.637, 5.4], [2.435, 5.614, 3.066], [12.124, 4.846, 6.715], [12.894, 2.757, 11.081], [2.561, 9.259, 0.612], [4.182, 0.088, 5.388], [6.499, 0.572, 7.927], [9.018, 11.447, 7.518], [3.252, 1.876, 10.427], [6.254, 0.469, 2.224], [2.032, 12.563, 12.18], [5.054, 4.166, 5.338], [4.179, 2.912, 0.172], [1.449, 6.339, 12.196], [6.676, 10.585, 3.9], [8.685, 6.994, 11.931], [0.631, 9.816, 10.918], [6.943, 5.052, 1.746], [6.11, 13.15, 11.737], [7.935, 2.039, 4.585], [8.218, 4.427, 7.557], [9.639, 3.282, 12.648], [6.315, 7.628, 6.708], [3.428, 7.048, 8.822], [1.099, 8.963, 4.275], [12.864, 6.874, 9.041], [12.823, 11.42, 7.372], [9.637, 7.538, 8.098], [10.571, 9.055, 4.721], [11.376, 12.924, 10.397], [10.246, 10.358, 12.653], [4.972, 7.117, 12.271]]}}, "run_times": ["a learned potential's quench at 0.5 K/ps in LAMMPS, 4 melts to a run, 4 runs (400 atoms): 4,752 to 6,638 s each on 4 vCPUs (AMD EPYC, Intel Xeon).", "a learned potential's quench of 6 small cells in LAMMPS (78 atoms): 213 s on 4 vCPUs (AMD EPYC).", "r²SCAN-D3 relaxation, 6 runs (78 to 83 atoms): 299 to 525 s each on 16 vCPUs (Intel Xeon).", "r²SCAN-D3 single point, 6 runs (78 to 83 atoms): 12 to 27 s each on 16 vCPUs (AMD EPYC, Intel Xeon).", "HSE06 single point, 6 runs (78 to 83 atoms): 31 to 94 s each on 16 vCPUs (AMD EPYC, Intel Xeon)."]}